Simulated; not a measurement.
{"formula": "Na4PuO5", "space_group": "I4/m", "property": "refractive index and optical absorption", "method": {"name": "r²SCAN by independent particles, moved to HSE06's gap, without excitons, local fields, phonons or spin–orbit coupling", "program": "dft", "known_error": "We have no test on magnets, and in our tests on 54 other crystals with direct gaps over 1.2 eV, it missed the refractive index measured below the gap by 3% on average."}, "notes": ["Spin–orbit coupling, which is left out, splits a partly filled f shell, and may change the gap and this spectrum markedly.", "The onsets share the error of HSE06's gap. We have no test on such magnets, and in our tests on four magnetic dioxides of actinides HSE06 missed the measured gap by 0.3 eV on average.", "The remaining notes are on the crystal's structure and ground state.", "A partly filled 5f shell has several states in r²SCAN, and a calculation can end in one that is up to 0.1 eV per atom above the lowest, with another gap and another ranking of the magnetic orders.", "r²SCAN puts the filled 5f levels of plutonium too high and the empty ones too low, so the real gap may be much wider than r²SCAN's, as it was by 1.5 to 2 eV in our tests of three dioxides.", "With spin–orbit coupling a gap in r²SCAN is usually too narrow, so it needn't be nearer the real one than the gap without.", "r²SCAN can choose the wrong magnetic order, or give one to a crystal that really has none."], "caution": "Some of these results are doubtful; see the notes after them.", "values": {"refractive_index_at_long_wavelengths": 1.88, "electronic_permittivity": 3.54, "refractive_index_at_589_nm": 1.93, "refractive_index_at_589_nm_by_polarisation": {"across c": 1.97, "along c": 1.87}, "birefringence_at_long_wavelengths": 0.12, "birefringence_at_589_nm": 0.119, "abbe_number": 21, "onset_of_direct_absorption_at_1_per_μm_eV": 3.1, "onset_above_band_gap_eV": 0.24, "onset_of_direct_absorption_at_10_per_μm_eV": 4.16, "direct_absorption_at_589_nm_per_μm": 0, "efficiency_of_an_ideal_solar_cell_0.5_μm_thick_by_direct_absorption_percent": 1.2}, "structure": {"cell": {"a": 7.44, "c": 4.634}, "sites": [["Na", "8h", 0.1991, 0.4027, 0], ["Pu", "2a", 0, 0, 0], ["O", "2b", 0, 0, 0.5], ["O", "8h", 0.0781, 0.7434, 0]], "relaxed_in": "r²SCAN", "starting_structure": "a calculated one, made by putting other elements into a structure from the Materials Project or the Crystallography Open Database and relaxing it with the learned potential PET-OMat"}, "ground_state": {"method": "r²SCAN", "program": "dft", "energy_above_hull_meV_per_atom": 1, "magnetic_order": "antiferromagnetic"}, "notes_on_the_results": {"notes": ["Every transition is moved up by 1.81 eV, which makes the least direct gap 2.86 eV, as in HSE06. That is also its band gap, to within 0.02 eV.", "The transition across r²SCAN's least direct gap is forbidden or nearly so: its Kane energy 2|p|²/m is under 0.01 eV. No transition at that point up to 3.0 eV higher has a mean Kane energy of 1 eV.", "Some polarisation reaches 1 per μm at 3.08 eV, but from 3.19 to 3.77 eV none does, and only at 4.14 eV do they all. By axis, it is first reached at 3.09 eV across c and 3.11 eV along c. In between, the strongest absorption falls back to 0.00 per μm, at 3.27 eV.", "Up to 10 eV, the mean ε₂, smoothed by 0.1 eV, has 6 peaks, of which the lowest in energy and the most prominent are 2.1 at 4.3 eV, 3.4 at 6.4 eV, 4.7 at 7.3 eV and 4.3 at 8.2 eV.", "Sunlight (AM1.5G) offers 2.7 mA/cm² above the band gap of 2.85 eV, of which a film 500 nm thick on a mirror, with no reflection at its front, absorbs 0.5. With only the radiative loss of a perfect absorber with that gap, a film's efficiency would be 1.2%. That is as uncertain as the absorption near the edge.", "The shift exceeds the gap that it corrects, so the strength of the absorption near the edge is uncertain. Where that absorption is strong, the index is uncertain too, even at long wavelengths. In a magnet one shift for all transitions is crude, and those within an ion's own shell, which colour many such crystals, are missing. Its magnetic order, with its orbitals, has less symmetry than the given structure, and so adds to any difference between polarisations. Domains, or warmth, would average that part out. With Pu, spin–orbit coupling could lower the edge by anything from almost nothing to about 1.2 eV, and no value from this spectrum is corrected for that. If p, d or f levels of Pu form a band edge, spin–orbit coupling mixes them, which can brighten a weak or forbidden transition, though not one that parity forbids, and can shrink the spread between polarisations. r²SCAN misplaces the f levels of Pu, so the transitions from or to them are unreliable.", "The order of its spins splits polarisations that the given structure makes alike, so the spread of the onsets is unsure, and the birefringence may owe something to that order.", "A weaker band lies below the main absorption, and the onset at 1 per μm may be either's.", "The remaining notes are on the crystal's structure and ground state.", "The ground state's moments on plutonium are the spins alone, without the orbital moments that spin–orbit coupling brings. The real moments on plutonium, and their order, may be quite different, or they may vanish.", "In its magnetic order, a distortion strains the crystal by up to 0.3% and shifts atoms by up to 0.01 Å, which is averaged out in the structure that is given."]}, "run_times": {"this_property": ["HSE06 single point with band energies, with its SCF unconverged, 2 runs (20 atoms, 45 k-points, bands at 8 k-points, spin-polarised): 78 s to 6.3 min each on 16 vCPUs.", "PBEsol+U single point, 2 runs (20 atoms, 12 k-points, spin-polarised): 16 to 61 s each on 4 vCPUs (Intel Xeon).", "PBEsol+U single point (20 atoms, 12 k-points, spin-polarised): 38 s on 16 vCPUs (Intel Xeon).", "PBEsol+U search for the lowest filling of the orbitals (20 atoms, 12 k-points, spin-polarised, light settings): 49 s on 4 vCPUs (Intel Xeon).", "HSE06 single point with band energies (20 atoms, 45 k-points, bands at 8 k-points, spin-polarised): 17 min on 16 vCPUs (Intel Xeon).", "r²SCAN single point with independent-particle optics, 2 runs (20 atoms, 180 k-points, spin-polarised): 48 s (1 k-point for the optics, 50 empty bands) and 11 min (81 empty bands, k·p interpolation between the k-points) on 16 vCPUs (AMD EPYC).", "Together these used 10 vCPU-hours."]}}